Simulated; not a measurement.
{"formula": "Cm(SO4)F", "space_group": "Pnma", "property": "relaxed structure and formation energy", "method": {"name": "r²SCAN", "program": "dft", "known_error": "On compounds of Pa to Cm in our tests, with or without rVV10, it missed over 50 measured formation enthalpies by 0.07 to 0.08 eV per atom and 147 volumes by 2.2% on average."}, "notes": ["DFT took every step of the relaxation. No distortion of lower symmetry was looked for, except any that an order of spins or orbitals brings, so the crystal may be unstable against one.", "The values with spin–orbit coupling rest on a further run, with no atom moved and the spins started along c. All the others leave it out. With Pa to Cm we haven't tested the coupling's effect on the formation energy against measurement, and it can differ much between functionals and between programs.", "The hull is built from a list of measured and predicted phases of these elements, in the same method. Most of those were relaxed by a learned potential and then loosely by DFT, which in a few left the potential's cell as it was.", "In our tests the cohesive energies of Th to Cm missed by up to 1 eV per atom.", "The density takes Cm's mass number as 247.", "A label such as O1 counts that element's sites, in the structure's order.", "Our list of phases has no other structure of this formula, so none was compared.", "Nearly all the compounds of Cm from which the hull is built are copies of like elements' compounds, so a missing competing phase is likelier than usual.", "Curium has no stable isotope, so this crystal is radioactive.", "The gap in r²SCAN is typically 20 to 30% too narrow, by our tests.", "With spin–orbit coupling a gap in r²SCAN is usually too narrow, so it needn't be nearer the real one than the gap without.", "r²SCAN can choose the wrong magnetic order, or give one to a crystal that really has none."], "caution": "Some of these results are doubtful; see the notes after them.", "values": {"formation_energy_eV_per_atom": -2.623, "energy_above_hull_meV_per_atom": 0, "cohesive_energy_eV_per_atom": 5.33, "band_gap_eV": 4.79, "gap_is_direct": false, "least_direct_gap_eV": 4.8, "density_g_per_cm3": 5.98, "volume_Å3_per_atom": 14.36, "magnetic_order": "antiferromagnetic", "kind_of_order_is_decided_in_this_method": true, "net_moment_μB_per_formula_unit": 0.0, "formation_energy_with_spin_orbit_eV_per_atom": -2.608, "band_gap_with_spin_orbit_eV": 3.89, "dimensions_of_bonding": 3, "is_polar": false, "nearest_neighbours_Å": {"S–O": 1.45, "Cm–F": 2.28}, "neighbours": {"Cm": "2 F at 2.28 Å and 6 O (3 at 2.41, 1 at 2.43 and 2 at 2.61 Å)", "S": "4 O (1 at 1.45, 1 at 1.46 and 2 at 1.50 Å)", "O1": "1 S at 1.46 Å and 1 Cm at 2.41 Å", "O2": "1 S at 1.45 Å and 1 Cm at 2.43 Å", "O3": "1 S at 1.50 Å and 2 Cm at 2.41 and 2.61 Å", "F": "2 Cm at 2.28 Å (162° apart)"}, "lowest_mixture_of_other_formulas": [{"formula": "Cm2(SO4)3", "space_group": "C2/c", "share_of_atoms": 0.809, "formation_energy_eV_per_atom": -2.234, "structure_is_by_analogy": true}, {"formula": "CmF3", "space_group": "Pnma", "share_of_atoms": 0.191, "formation_energy_eV_per_atom": -4.27, "structure_is_by_analogy": true}], "energy_above_that_mixture_meV_per_atom": -1}, "structure": {"cell": {"a": 8.621, "b": 7.15, "c": 6.521}, "sites": [["Cm", "4c", 0.0559, 0.25, 0.1483], ["S", "4c", 0.4101, 0.25, 0.8128], ["O", "4c", 0.017, 0.25, 0.5141], ["O", "4c", 0.2482, 0.25, 0.8759], ["O", "8d", 0.0577, 0.5857, 0.1763], ["F", "4c", 0.294, 0.25, 0.3009]], "relaxed_in": "r²SCAN", "before_relaxation": {"source": "a guess, made by putting other elements into another crystal's structure, with its cell estimated from like compounds, by learned potentials and a fit to DFT's volumes", "space_group": "Pnma", "cell": {"a": 8.602, "b": 7.146, "c": 6.525}, "sites": [["Cm", "4c", 0.0559, 0.25, 0.1488], ["S", "4c", 0.4108, 0.25, 0.8129], ["O", "4c", 0.0171, 0.25, 0.5146], ["O", "4c", 0.2488, 0.25, 0.875], ["O", "8d", 0.0566, 0.5862, 0.1767], ["F", "4c", 0.2946, 0.25, 0.2979]]}}, "notes_on_the_results": {"notes": ["Through its 6 O and 2 F, Cm shares edges with 2 Cm and 1 S, and corners with 2 Cm and 4 S. Through its 4 O, S shares an edge with 1 Cm, and corners with 4 Cm.", "The formation energy is relative to antiferromagnetic distorted double hcp Cm, orthorhombic S₈, O₂ molecules and F₂ molecules.", "The relaxed crystal is itself among the listed phases, one built by analogy with a form of GdSO₄F.", "In rougher runs, whose k-points may differ, another magnetic order lies only 1.3 meV per Cm above the one that is given, and has a gap in r²SCAN that is about 0.4 eV narrower.", "The band gap is indirect, from the zone-boundary point k = (0.5, 0, 0) to the zone-boundary point k = (0.5, 0.5, 0). The least direct gap lies at the zone-boundary point k = (0.5, 0, 0). Here k is in the reciprocal axes of the conventional cell."]}, "run_times": {"relaxation_and_ground_state": ["r²SCAN single point, 5 runs (28 atoms, spin-polarised): from 26 s to 60 s (both of those: 3×3×3 k-mesh, light settings) on 4 vCPUs, summing to 3.1 min.", "r²SCAN single point, 13 runs (spin-polarised): from 11 s (56 atoms, 8 k-points, light settings) to 1.7 min (28 atoms, 96 k-points) on 16 vCPUs, summing to 7.8 min.", "r²SCAN relaxation (28 atoms, 24 k-points, spin-polarised, 7 steps): 73 s on 16 vCPUs (Intel Xeon).", "r²SCAN single point with band energies, 4 runs (28 atoms, spin-polarised): from 41 s (3×3×3 k-mesh, bands at 14 k-points) to 8.8 min (96 k-points, bands at 54 k-points) on 16 vCPUs (Intel Xeon), summing to 13 min.", "r²SCAN+SOC single point with band energies, 2 runs (28 atoms, 3×3×3 k-mesh): 87 s (bands at 14 k-points) and 24 min (with a search for the band edges over many further k-points) on 16 vCPUs.", "Together these used 13 vCPU-hours."]}}